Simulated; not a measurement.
{"formula": "MgInMoO4", "space_group": "Imma", "property": "core-level shift in X-ray photoemission", "of": {"line": "O 1s", "reference": "IrO₂, in space group 136"}, "method": {"name": "r²SCAN without a U or spin–orbit coupling, with a core electron taken out of one atom in a supercell of 84 atoms, and the valence electrons relaxed (ΔSCF). Our own script subtracts the reference crystal's result", "program": "VASP 6.6.1, with our DFT code and pydefect 0.10.1 for a charged supercell's images", "known_error": "Our only tests on magnets were ten lines of Fe, Co, Ni, NiO, Co₃Sn₂S₂, CuBi₂O₄ and VN (to which r²SCAN gives moments), of which divalent Cu's lay 1.5 eV below the measured one, and the others from 0.7 below to 0.4 above, while in ionic oxides without moments most lines were about 1 eV too high."}, "notes": ["The spins were started in the crystal's antiferromagnetic order, but without its U. The reference, IrO₂, is calculated with no moments allowed, so any shift includes what the moments themselves do.", "The hole leaves the supercell charged. The screening part includes a correction of +0.48 eV for its periodic images, with the electrons' permittivity of 4.2 to 4.5 that our DFT code gives in PBEsol+U.", "Counted from the valence band's top, as the known error's measurements of such crystals are too, a shift tells as much of that top as of the atom's charge. Counted from the Fermi level, as most spectra are, the line would lie higher by up to that top's real distance from the conduction band. The top is r²SCAN's, whose error differs between kinds of state, so a small shift between two crystals with unlike tops may be the functional's.", "The sites of O are numbered as the structure lists them, and a value without a site is the mean over its atoms.", "A positive shift is a higher binding energy than the reference's. The initial-state part is from the level's depth in the ground state, and the screening part is positive where the hole is screened less well than in the reference. Satellites, vibrations and surfaces are left out.", "The level's depth is from the crystal's own cell, and the screening part from two runs of the supercell with the same settings, with the hole and without. There the hole's atom is a species of its own, and the others may have softer PAW files.", "The reference was calculated at its measured structure.", "The remaining notes are on the crystal's structure and ground state.", "The gap in r²SCAN+U may be too narrow, but a U on Mo or W can also open a gap in a crystal that is really a metal.", "r²SCAN+U can choose the wrong magnetic order, or give one to a crystal that really has none."], "caution": "The crystal's structure or ground state is in some doubt; see the notes after the results.", "values": {"binding_energy_from_the_valence_band_top_eV": 530.39, "binding_energy_shift_eV": 0.39, "initial_state_part_eV": -1.05, "screening_part_eV": 1.44, "binding_energy_from_the_valence_band_top_by_site_eV": {"O1": 530.4, "O2": 530.38}, "binding_energy_shift_by_site_eV": {"O1": 0.4, "O2": 0.38}, "initial_state_part_by_site_eV": {"O1": -1.07, "O2": -1.03}, "screening_part_by_site_eV": {"O1": 1.47, "O2": 1.4}, "counted_from": "the valence band's top", "reference_counted_from": "the Fermi level"}, "structure": {"cell": {"a": 6.344, "b": 6.128, "c": 8.976}, "sites": [["Mg", "4e", 0, 0.25, 0.6245], ["In", "4c", 0.25, 0.25, 0.25], ["Mo", "4a", 0, 0, 0], ["O", "8h", 0, 0.0089, 0.2393], ["O", "8i", 0.2397, 0.25, 0.0063]], "relaxed_in": "r²SCAN+U (U = 2.7 eV on Mo)", "starting_structure": "a calculated one from the Alexandria database"}, "ground_state": {"method": "r²SCAN+U", "program": "our DFT code", "energy_above_hull_meV_per_atom": 28, "magnetic_order": "antiferromagnetic"}, "notes_on_the_results": {"notes": ["The remaining notes are on the crystal's structure and ground state.", "A U works against bonds between atoms of Mo or W, and favours moments in their place. In this crystal, atoms of Mo or W have moments, and their polyhedra share edges or faces. Not all such neighbours really bond. But if these do, their moments, their couplings and the gap may be false, and a form with shorter bonds may be more stable. An oxide may also seem much more stable than it is: of 36 with such moments, the U lowered the energy above the hull in 28, and by over 100 meV per atom in 11."]}, "run_times": {"this_property": ["Our DFT code, PBEsol+U DFPT permittivity and Born charges with their ground state (28 atoms, 108 k-points, further k-points of its own for the field's response, spin-polarised): 3.1 min on 16 vCPUs (Intel Xeon).", "pydefect, image-charge correction: 2 s on 4 vCPUs (AMD EPYC).", "Its runs, timed or not, include those on its reference."]}}